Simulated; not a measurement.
{"formula": "CaY2PtO6", "space_group": "P2_1/c", "property": "large polarons", "method": {"name": "r²SCAN, by Fröhlich's model and Feynman's solution of it, from the band masses, the Born charges and the vibrations at Γ", "program": "dft", "known_error": "In our tests on six simple semiconductors and halides, the electrons' coupling lay within 20% of the value that follows from measurements in five (listed by Devreese, arXiv:cond-mat/0004497) and was half of it in CuCl (whose measured phonon we took from memory), and holes, edges of d or f bands and compounds of Pb, Bi or Po weren't tested."}, "notes": ["Spin–orbit coupling is left out. Where an edge is made of the levels of Pt, other than s levels, it can change that carrier's mass severalfold, and the other values change with the mass.", "Masses are in electron masses, at the polar phonons' energy from each band edge, and α is the Fröhlich coupling. The model leaves out short-range forces, which can trap a carrier whatever its α.", "Here k is in the reciprocal vectors of the cell that is given.", "The remaining notes are on the crystal's structure and ground state.", "In our tests on compounds of Rh, Ir, Pd, Pt or Au with oxygen or a halogen, the gap in r²SCAN was typically 30 to 50% narrower than HSE06's, which may itself be too wide."], "values": {"electron_frohlich_coupling": 5.33, "electron_polaron_binding_meV": 285, "electron_polaron_mass_m_e": null, "hole_frohlich_coupling": 3.43, "hole_polaron_binding_meV": 182, "hole_polaron_mass_m_e": 3.3, "mean_longitudinal_polar_phonon_meV": 50}, "structure": {"cell": {"a": 5.464, "b": 5.833, "c": 9.645, "beta": 124.56}, "sites": [["Ca", "2a", 0, 0, 0], ["Y", "4e", 0.2663, 0.0662, 0.7436], ["Pt", "2d", 0.5, 0, 0.5], ["O", "4e", 0.1279, 0.0734, 0.2694], ["O", "4e", 0.2555, 0.6775, 0.0589], ["O", "4e", 0.4121, 0.2095, 0.0812]], "relaxed_in": "r²SCAN", "starting_structure": "a guess, made by putting other elements into a known structure and scaling its cell"}, "ground_state": {"method": "r²SCAN", "program": "dft", "energy_above_hull_meV_per_atom": 67, "magnetic_order": "none"}, "notes_on_the_results": {"notes": ["ε∞ is 4.69 and ε₀ is 19.8, and 1/ε∞ − 1/ε₀, as a mean over directions, is 0.161. The longitudinal polar modes that screen most lie between 22 and 86 meV. One mean stands for them only roughly.", "Electrons, at the zone-boundary point k = (0.5, 0.5, −0.5): the conductivity mass is 2.7, and α uses ⟨√m⟩² = 3.5, over 2 bands. Summed over the polar modes, α is 5.33, and with a mean phonon of 49 meV the length √(ħ/2mω) is 4.7 Å. The polaron is bound by 285 meV, and its mass is 23. With the band's anisotropy, the coupling is taken to add to the polaron's mass as α = 6.30 would in a round band. The bands' mixing, which is left out, would make the polaron heavier. By direction and band, the masses run from about 1.1 to 19 or more, so one mass stands for them only roughly. The polaron's mass counts as no value, since at so strong a coupling it rises steeply with any error in α, and the carrier may trap itself. Another valley at Γ, 0.05 eV further from the gap, is left out.", "Holes, at the zone-boundary point k = (0.5, 0, −1): the conductivity mass is 1.5, and α uses ⟨√m⟩² = 1.5. Summed over the polar modes, α is 3.43, and with a mean phonon of 51 meV the length √(ħ/2mω) is 7.0 Å. The polaron is bound by 182 meV, and its mass is 3.3. Another valley at the zone-boundary point k = (0.5, 0.5, −0.5), 0.12 eV further from the gap, is left out."]}, "run_times": {"this_property": ["r²SCAN DFPT Γ-point phonons, permittivity and Born charges with their ground state (20 atoms, 60 k-points, further k-points of its own for the field's response): 94 s on 16 vCPUs (Intel Xeon).", "r²SCAN single point with band energies, 2 runs (20 atoms, 36 k-points, bands at 105 k-points): 16 to 23 s each on 16 vCPUs (Intel Xeon).", "r²SCAN single point with band energies, 5 runs (20 atoms, 36 k-points, bands at 5 k-points): 19 to 32 s each on 4 vCPUs (Intel Xeon), summing to 2.1 min.", "Together these used 44 vCPU-minutes."]}}